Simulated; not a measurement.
{"formula": "NH4MnPO4·H2O", "space_group": "Pmn2_1", "property": "band gap and magnetic moments under pressure", "method": {"name": "r²SCAN+U+rVV10 (U = 1.7 eV on Mn), from cells of slightly less and more volume with the shape and atoms relaxed, at 0 K", "program": "dft", "known_error": "In our tests of r²SCAN on nine mostly stiff crystals without moments, the gap's dE/d ln V was on average 1.0 eV from the measured one and its dE/dP 7 meV per GPa, though a soft crystal's error per GPa can be many times that, and those tests say nothing of a magnet's slopes."}, "notes": ["Its molecules, chains or layers are only weakly bound to one another, so the modulus, and any slope per GPa, is rough.", "The remaining notes are on the crystal's structure and ground state.", "In our tests on oxides of divalent Mn or Ni, the gap in r²SCAN with a U was mostly too narrow, by up to 1.8 eV.", "r²SCAN+U+rVV10 can choose the wrong magnetic order, or give one to a crystal that really has none."], "caution": "Some of these results are doubtful; see the notes after them.", "structure": {"cell": {"a": 5.701, "b": 8.806, "c": 4.826}, "sites": [["N", "2a", 0, 0.0271, 0], ["H", "2a", 0, 0.9576, 0.1754], ["H", "2a", 0, 0.9623, 0.8184], ["H", "4b", 0.1358, 0.3013, 0.566], ["H", "4b", 0.1487, 0.0929, 1.004], ["Mn", "2a", 0, 0.4753, 0.1212], ["P", "2a", 0, 0.7005, 0.5533], ["O", "2a", 0, 0.2885, 0.4448], ["O", "2a", 0, 0.6689, 0.8628], ["O", "2a", 0, 0.8728, 0.501], ["O", "4b", 0.2164, 0.6263, 0.4087]], "relaxed_in": "r²SCAN+U+rVV10 (U = 1.7 eV on Mn)", "starting_structure": "a measured one, of the deuterated compound, from the Crystallography Open Database"}, "values": {"gap_slope_with_pressure_meV_per_GPa": 44.2, "gap_slope_with_log_volume_eV": -2.35, "least_direct_gap_slope_with_log_volume_eV": -2.48, "log_moment_slope_with_log_volume": 0.03, "hydrostatic_bulk_modulus_GPa": 53.1}, "ground_state": {"method": "r²SCAN+U+rVV10", "program": "dft", "energy_above_hull_meV_per_atom": 0, "band_gap_eV": 3.79, "magnetic_order": "antiferromagnetic"}, "notes_on_the_results": {"notes": ["With 2% less and more volume (steps of 0.02 in ln V), and the shape and atoms relaxed, in the same magnetic order, the pressure changes by +1.11 and −1.01 GPa, which is a bulk modulus of 53.1 GPa. Each 1% of volume changes a by 0.20%, b by 0.48% and c by 0.31%.", "The r²SCAN+U+rVV10 gap changes by +46 meV when squeezed and by −48 meV when stretched, so dE/d ln V is −2.35 eV and dE/dP is 44.2 meV per GPa.", "The least direct gap changes by +49 meV when squeezed and by −50 meV when stretched, so its dE/d ln V is −2.48 eV and its dE/dP is 46.8 meV per GPa.", "The integral of the spin density's size, which is 0.35 μB per atom, changes by −0.07% when squeezed and by +0.07% when stretched, so d ln m/d ln V is 0.03.", "Its elastic constants didn't settle whether the structure is mechanically stable, and these results are for it with its symmetry kept."]}, "run_times": {"this_property": ["r²SCAN+U+rVV10 relaxation in a fixed cell, 6 runs (28 atoms, 180 k-points, spin-polarised): from 42 s (2 steps) to 2.2 min (6 steps) on 16 vCPUs, summing to 8.2 min.", "r²SCAN+U+rVV10 single point with band energies, 3 runs (28 atoms, 180 k-points, bands at 78 k-points, spin-polarised): 40 s to 1.9 min each on 16 vCPUs, summing to 3.4 min.", "Together these used 3.1 vCPU-hours."]}}